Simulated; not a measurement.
{"pair": "V–Cr", "atomic_numbers": [23, 24], "series": ["Short-range repulsion between V and another atom", "Short-range repulsion between Cr and another atom"], "about": "The energy of two neutral atoms as they're pushed together, over that of the separate atoms in the same method. It sets how an ion scatters and slows in plasma etching, sputtering and implantation. Each value is that of the lowest electronic state found with the nuclei at rest. A real collision can be too fast to stay in that state, and can eject electrons, and in a solid the neighbours change the last few eV.", "method": "All-electron calculations in PySCF, spin-unrestricted, with scalar relativity (spin-free X2C), Gaussian nuclei, density fitting and no spin–orbit coupling. The basis is Dyall's uncontracted all-electron triple-zeta one, to which we added even-tempered diffuse functions, and d and f functions in its gaps. It has no counterpoise correction. Of the functionals, r²SCAN is the main one, and only ωB97M-V has a term for dispersion.", "search": "At each distance r²SCAN searched the spins and the numbers of filled σ, π, δ and φ orbitals, in the like double-zeta basis, with real orbitals and the symmetry C2v. It moved one electron at a time, tried the neighbouring distances' configurations and orbitals, and tried opposite spins on the two atoms. The other methods ranked up to twelve of its configurations within 2 eV of its lowest, in that basis. Its own lowest few and each of theirs were then run in the triple-zeta basis, where each method gives its lowest. They all start from r²SCAN's orbitals, so they can miss a state that it puts higher or lacks, as where Hartree–Fock would part the two spins further, or slide into another of the same symmetry. No solution's stability was tested, so one may be a saddle point, and too high. For each free atom, up to eight within 2 eV were run in every method. A d-block atom was also run from every high-spin filling of its s and d orbitals, and of their hybrids. Under about 100 eV, Hartree–Fock then made a like search of its own for the pair, and gives the lower of its two results. MP2 and CCSD(T) weren't run on that search's states.", "correlated_methods": "CCSD(T) is unrestricted MP2 in the triple-zeta basis, plus the difference between CCSD(T) and MP2 in the double-zeta one, without its highest empty orbitals. For the pair it's the lowest over the configurations that are lowest in r²SCAN, ωB97M-V or MP2. A run with an amplitude over 0.6 has broken down, and isn't counted, for the pair or for an atom. CCSD(T) also needs the same Hartree–Fock determinant in both bases. So under 100 eV it isn't given where a jump in the difference between their MP2 correlation energies suggests otherwise, as at about 0.2% of points. MP2 and CCSD(T) correlate the outer 27 of the 47 electrons, and are given only at distances where a gap still lies between those and the rest. In MP2 tests of four heavy pairs that freeze shallow shells, that raised the repulsion by up to 4% at 20 to 110 eV, and by up to 16% at a few eV.", "formulas": "ZBL, Kr–C and Molière aren't calculations of this pair. They're the general screened Coulomb formulas that simulators of sputtering and implantation use, with the last two on Firsov's screening length, as in SDTrimSP's manual (Mutzke et al., report IPP 2019-02).", "numerical_checks": "A sample of 89 pairs was searched again, about twice as widely. Atoms with open d shells are the hardest to search, and there is one such atom in 39 of those pairs, and two in 14. Of the sample's 1845 distances, the second search was over 0.05 eV lower at 5 (at worst by 0.08 eV, for Mg–La at 2.2 Å, or 4% of its energy of 2.11 eV), and the first at 4 (at worst by 0.12 eV, for Br–Zr at 2 Å, or 7.1% of its energy of -1.67 eV). At 24 test geometries of 12 pairs, a much finer grid, exact integrals on the same density, and dropping fewer nearly dependent functions each moved r²SCAN's repulsion by at most 0.004 eV, and at most 0.7%.", "lab_check": "This sort of pair hasn't been checked against measurements, which we have only for pairs of noble gases. Pairs of noble gases missed our check against 26 curves of 14 pairs, which were fitted to the scattering of fast beams between 1954 and 1974, and mostly come from one review (Leonas, Sov. Phys. Usp. 15, 266 (1973)). At the middles of those curves, from 0.4 to 78 eV, r²SCAN's closest approach is off by a mean 5.4% (the mark was 5%, the signed mean is +3.7% and the worst 13%), CCSD(T)'s by 5.4% and the ZBL formula's by 9.7%. In its changes between pairs, of a mean 0.61 Å, r²SCAN is off by 21% (the mark was a third), with the right sign in 219 of the 222 over 0.1 Å.", "doubts": ["CCSD(T) puts the free V atom's configuration that is lowest in r²SCAN 0.3 eV over another. So the two methods' curves end in unlike atoms, and r²SCAN's last few eV are less sure, as are the formulas' errors against them.", "Some of these results are doubtful; see the notes after them."], "free_atoms_in_r²SCAN": {"V": {"spin": 5, "highest_filled_level_eV": -2.8, "spin_in_other_methods": {"ωB97M-V": 3, "Hartree–Fock": 3, "CCSD(T)": 3}}, "Cr": {"spin": 6, "highest_filled_level_eV": -3.82}}, "energies_eV": [{"distance_Å": 0.2, "r²SCAN": 10327.4, "LDA": 10307.6, "PBE0": 10323.7, "ωB97M-V": 10328.1, "Hartree–Fock": 10337.0, "ZBL": 10121.5, "Kr–C": 10217.9, "Molière": 9899.1}, {"distance_Å": 0.25, "r²SCAN": 6376.1, "LDA": 6358.4, "PBE0": 6372.6, "ωB97M-V": 6375.6, "Hartree–Fock": 6385.1, "MP2": 6380.2, "CCSD(T)": 6381.2, "ZBL": 6270.4, "Kr–C": 6408.1, "Molière": 6325.5}, {"distance_Å": 0.3, "r²SCAN": 4085.3, "LDA": 4070.9, "PBE0": 4082.3, "ωB97M-V": 4084.8, "Hartree–Fock": 4090.6, "MP2": 4087.0, "CCSD(T)": 4087.8, "ZBL": 4109.5, "Kr–C": 4251.6, "Molière": 4314.7}, {"distance_Å": 0.35, "r²SCAN": 2732.6, "LDA": 2720.3, "PBE0": 2730.2, "ωB97M-V": 2732.2, "Hartree–Fock": 2736.7, "MP2": 2733.5, "CCSD(T)": 2734.4, "ZBL": 2808.0, "Kr–C": 2935.3, "Molière": 3081.2}, {"distance_Å": 0.4, "r²SCAN": 1909.6, "LDA": 1899.1, "PBE0": 1907.8, "ωB97M-V": 1909.9, "Hartree–Fock": 1913.6, "MP2": 1910.4, "CCSD(T)": 1911.4, "ZBL": 1982.3, "Kr–C": 2088.4, "Molière": 2274.0}, {"distance_Å": 0.45, "r²SCAN": 1388.5, "LDA": 1379.6, "PBE0": 1387.2, "ωB97M-V": 1389.0, "Hartree–Fock": 1392.8, "MP2": 1389.3, "CCSD(T)": 1390.5, "ZBL": 1436.6, "Kr–C": 1521.8, "Molière": 1719.3}, {"distance_Å": 0.5, "r²SCAN": 1028.5, "LDA": 1020.9, "PBE0": 1028.0, "ωB97M-V": 1029.1, "Hartree–Fock": 1035.0, "MP2": 1028.9, "CCSD(T)": 1030.9, "ZBL": 1064.0, "Kr–C": 1131.0, "Molière": 1323.6}, {"distance_Å": 0.6, "r²SCAN": 526.5, "LDA": 520.1, "PBE0": 525.9, "ωB97M-V": 526.5, "Hartree–Fock": 532.9, "MP2": 524.9, "CCSD(T)": 527.4, "ZBL": 614.2, "Kr–C": 655.3, "Molière": 815.0}, {"distance_Å": 0.7, "r²SCAN": 277.3, "LDA": 272.1, "PBE0": 277.1, "ωB97M-V": 277.6, "Hartree–Fock": 284.5, "MP2": 275.0, "CCSD(T)": 277.9, "ZBL": 373.5, "Kr–C": 399.2, "Molière": 519.6}, {"distance_Å": 0.8, "r²SCAN": 151.4, "LDA": 146.9, "PBE0": 151.3, "ωB97M-V": 151.8, "Hartree–Fock": 159.2, "MP2": 148.5, "CCSD(T)": 151.9, "ZBL": 236.0, "Kr–C": 252.7, "Molière": 339.1}, {"distance_Å": 0.9, "r²SCAN": 85.17, "LDA": 80.9, "PBE0": 85.28, "ωB97M-V": 85.59, "Hartree–Fock": 94.15, "MP2": 81.3, "CCSD(T)": 85.58, "ZBL": 153.6, "Kr–C": 164.8, "Molière": 225.1}, {"distance_Å": 1.0, "r²SCAN": 47.86, "LDA": 43.7, "PBE0": 48.2, "ωB97M-V": 48.43, "Hartree–Fock": 58.2, "MP2": 42.67, "CCSD(T)": 48.19, "ZBL": 102.4, "Kr–C": 110.0, "Molière": 151.4}, {"distance_Å": 1.1, "r²SCAN": 25.71, "LDA": 21.57, "PBE0": 26.27, "ωB97M-V": 26.42, "Hartree–Fock": 37.26, "MP2": 18.76, "CCSD(T)": 25.84, "ZBL": 69.71, "Kr–C": 74.79, "Molière": 102.8}, {"distance_Å": 1.2, "r²SCAN": 12.59, "LDA": 8.487, "PBE0": 13.39, "ωB97M-V": 13.49, "Hartree–Fock": 24.96, "MP2": 3.584, "CCSD(T)": 12.49, "ZBL": 48.28, "Kr–C": 51.56, "Molière": 70.45}, {"distance_Å": 1.3, "r²SCAN": 5.276, "LDA": 1.221, "PBE0": 6.325, "ωB97M-V": 6.406, "Hartree–Fock": 17.27, "MP2": -5.716, "CCSD(T)": 4.998, "ZBL": 33.97, "Kr–C": 35.95, "Molière": 48.61}, {"distance_Å": 1.4, "r²SCAN": 1.649, "LDA": -2.36, "PBE0": 2.935, "ωB97M-V": 3.03, "Hartree–Fock": 12.23, "MP2": -10.76, "CCSD(T)": 1.358, "ZBL": 24.25, "Kr–C": 25.29, "Molière": 33.73}, {"distance_Å": 1.5, "r²SCAN": 0.236, "LDA": -3.726, "PBE0": 1.438, "ωB97M-V": 1.494, "Hartree–Fock": 8.963, "MP2": -10.79, "CCSD(T)": 0.235, "ZBL": 17.54, "Kr–C": 17.93, "Molière": 23.53}, {"distance_Å": 1.6, "r²SCAN": -0.628, "LDA": -4.026, "PBE0": 0.464, "ωB97M-V": 0.525, "Hartree–Fock": 6.689, "MP2": -2.287, "CCSD(T)": -0.857, "ZBL": 12.84, "Kr–C": 12.78, "Molière": 16.49}, {"distance_Å": 1.8, "r²SCAN": -1.051, "LDA": -3.677, "PBE0": -0.266, "ωB97M-V": -0.241, "Hartree–Fock": 3.856, "MP2": 0.746, "CCSD(T)": -1.016, "ZBL": 7.118, "Kr–C": 6.593, "Molière": 8.188}], "closest_approach": {"about": "The turning point of a head-on collision with that energy in the centre-of-mass frame, by interpolating each method's energies.", "values": [{"energy_eV": 1, "distance_Å": {"r²SCAN": 1.438, "LDA": 1.305, "PBE0": 1.538, "ωB97M-V": 1.544, "MP2": 1.223, "CCSD(T)": 1.425, "ZBL": 2.567, "Kr–C": 2.392, "Molière": 2.42}, "formulas'_errors_in_%_of_r²SCAN's_distance": {"ZBL": 78.6, "Kr–C": 66.4, "Molière": 68.4}, "of_the_methods_but_Hartree–Fock": {"spread_in_%_of_r²SCAN's_distance": 22.3, "against_ZBL": "all stop the atoms closer together"}}, {"energy_eV": 3, "distance_Å": {"r²SCAN": 1.352, "LDA": 1.268, "PBE0": 1.397, "ωB97M-V": 1.401, "MP2": 1.205, "CCSD(T)": 1.343, "ZBL": 2.119, "Kr–C": 2.044, "Molière": 2.093}, "formulas'_errors_in_%_of_r²SCAN's_distance": {"ZBL": 56.7, "Kr–C": 51.2, "Molière": 54.8}, "of_the_methods_but_Hartree–Fock": {"spread_in_%_of_r²SCAN's_distance": 14.5, "against_ZBL": "all stop the atoms closer together"}}, {"energy_eV": 10, "distance_Å": {"r²SCAN": 1.229, "LDA": 1.185, "PBE0": 1.24, "ωB97M-V": 1.241, "Hartree–Fock": 1.464, "MP2": 1.152, "CCSD(T)": 1.227, "ZBL": 1.683, "Kr–C": 1.674, "Molière": 1.742}, "formulas'_errors_in_%_of_r²SCAN's_distance": {"ZBL": 37.0, "Kr–C": 36.2, "Molière": 41.8}, "of_the_methods_but_Hartree–Fock": {"spread_in_%_of_r²SCAN's_distance": 7.3, "against_ZBL": "all stop the atoms closer together"}}, {"energy_eV": 30, "distance_Å": {"r²SCAN": 1.076, "LDA": 1.056, "PBE0": 1.079, "ωB97M-V": 1.08, "Hartree–Fock": 1.153, "MP2": 1.047, "CCSD(T)": 1.077, "ZBL": 1.336, "Kr–C": 1.351, "Molière": 1.432}, "formulas'_errors_in_%_of_r²SCAN's_distance": {"ZBL": 24.2, "Kr–C": 25.5, "Molière": 33.1}, "of_the_methods_but_Hartree–Fock": {"spread_in_%_of_r²SCAN's_distance": 3.0, "against_ZBL": "all stop the atoms closer together"}}, {"energy_eV": 100, "distance_Å": {"r²SCAN": 0.872, "LDA": 0.864, "PBE0": 0.872, "ωB97M-V": 0.873, "Hartree–Fock": 0.888, "MP2": 0.866, "CCSD(T)": 0.873, "ZBL": 1.006, "Kr–C": 1.024, "Molière": 1.107}, "formulas'_errors_in_%_of_r²SCAN's_distance": {"ZBL": 15.4, "Kr–C": 17.5, "Molière": 27.0}, "of_the_methods_but_Hartree–Fock": {"spread_in_%_of_r²SCAN's_distance": 0.9, "against_ZBL": "all stop the atoms closer together"}}, {"energy_eV": 300, "distance_Å": {"r²SCAN": 0.687, "LDA": 0.685, "PBE0": 0.687, "ωB97M-V": 0.688, "Hartree–Fock": 0.691, "MP2": 0.686, "CCSD(T)": 0.688, "ZBL": 0.747, "Kr–C": 0.762, "Molière": 0.83}, "formulas'_errors_in_%_of_r²SCAN's_distance": {"ZBL": 8.6, "Kr–C": 10.8, "Molière": 20.7}, "of_the_methods_but_Hartree–Fock": {"spread_in_%_of_r²SCAN's_distance": 0.5, "against_ZBL": "all stop the atoms closer together"}}, {"energy_eV": 1000, "distance_Å": {"r²SCAN": 0.504, "LDA": 0.503, "PBE0": 0.504, "ωB97M-V": 0.504, "Hartree–Fock": 0.505, "MP2": 0.504, "CCSD(T)": 0.505, "ZBL": 0.511, "Kr–C": 0.522, "Molière": 0.557}, "formulas'_errors_in_%_of_r²SCAN's_distance": {"ZBL": 1.3, "Kr–C": 3.4, "Molière": 10.4}, "of_the_methods_but_Hartree–Fock": {"spread_in_%_of_r²SCAN's_distance": 0.3, "against_ZBL": "all stop the atoms closer together"}}, {"energy_eV": 3000, "distance_Å": {"r²SCAN": 0.3379, "LDA": 0.3373, "PBE0": 0.3378, "ωB97M-V": 0.3378, "Hartree–Fock": 0.338, "MP2": 0.3379, "CCSD(T)": 0.3379, "ZBL": 0.341, "Kr–C": 0.3469, "Molière": 0.3542}, "formulas'_errors_in_%_of_r²SCAN's_distance": {"ZBL": 0.9, "Kr–C": 2.7, "Molière": 4.8}, "of_the_methods_but_Hartree–Fock": {"spread_in_%_of_r²SCAN's_distance": 0.2, "against_ZBL": "all stop the atoms closer together"}}]}, "momentum_transfer_cross_section": {"about": "The classical scattering integral of 1 − cos θ over the impact area, at that energy in the centre-of-mass frame, by our own quadrature. A calculated curve counts only where it's positive, so the pair's attraction is left out. The nuclear stopping is the energy that the moving atom loses to one at rest, integrated over the impact area, and so is that area times half its loss in a head-on collision. It's for the elements' mean masses, and leaves out electronic stopping.", "values": [{"energy_eV": 100, "area_Å²": {"r²SCAN": 2.76, "LDA": 2.71, "PBE0": 2.75, "ωB97M-V": 2.75, "CCSD(T)": 2.77, "ZBL": 3.79, "Kr–C": 3.93, "Molière": 4.54}, "formulas'_errors_in_%_of_r²SCAN's_area": {"ZBL": 37.6, "Kr–C": 42.5, "Molière": 64.4}, "nuclear_stopping": {"V on Cr": {"energy_in_the_laboratory_eV": 198, "eV_Å²": {"r²SCAN": 273.0, "ZBL": 376.0}}, "Cr on V": {"energy_in_the_laboratory_eV": 202, "eV_Å²": {"r²SCAN": 279.0, "ZBL": 383.0}}}}, {"energy_eV": 300, "area_Å²": {"r²SCAN": 1.76, "LDA": 1.74, "PBE0": 1.75, "ωB97M-V": 1.76, "CCSD(T)": 1.76, "ZBL": 2.16, "Kr–C": 2.25, "Molière": 2.67}, "formulas'_errors_in_%_of_r²SCAN's_area": {"ZBL": 23.1, "Kr–C": 28.1, "Molière": 51.7}, "nuclear_stopping": {"V on Cr": {"energy_in_the_laboratory_eV": 594, "eV_Å²": {"r²SCAN": 522.0, "ZBL": 642.0}}, "Cr on V": {"energy_in_the_laboratory_eV": 606, "eV_Å²": {"r²SCAN": 533.0, "ZBL": 655.0}}}}, {"energy_eV": 1000, "area_Å²": {"r²SCAN": 0.984, "LDA": 0.98, "PBE0": 0.983, "ωB97M-V": 0.984, "CCSD(T)": 0.985, "ZBL": 1.06, "Kr–C": 1.11, "Molière": 1.29}, "formulas'_errors_in_%_of_r²SCAN's_area": {"ZBL": 7.7, "Kr–C": 12.3, "Molière": 31.3}, "nuclear_stopping": {"V on Cr": {"energy_in_the_laboratory_eV": 1980, "eV_Å²": {"r²SCAN": 974.0, "ZBL": 1050.0}}, "Cr on V": {"energy_in_the_laboratory_eV": 2021, "eV_Å²": {"r²SCAN": 994.0, "ZBL": 1070.0}}}}, {"energy_eV": 3000, "area_Å²": {"r²SCAN": 0.488, "LDA": 0.487, "PBE0": 0.488, "ωB97M-V": 0.488, "CCSD(T)": 0.489, "ZBL": 0.498, "Kr–C": 0.518, "Molière": 0.567}, "formulas'_errors_in_%_of_r²SCAN's_area": {"ZBL": 2.0, "Kr–C": 6.1, "Molière": 16.1}, "nuclear_stopping": {"V on Cr": {"energy_in_the_laboratory_eV": 5939, "eV_Å²": {"r²SCAN": 1450.0, "ZBL": 1480.0}}, "Cr on V": {"energy_in_the_laboratory_eV": 6062, "eV_Å²": {"r²SCAN": 1480.0, "ZBL": 1510.0}}}}]}, "electronic_states": {"about": "In r²SCAN. The screening is the energy as a share of the bare nuclei's repulsion. The spin is the excess of electrons with one spin over those with the other, or 2S. Where S² is well over S(S + 1), the determinant mixes several spin states, and its spin needn't be the true ground state's. Other methods' spins are given where their lowest configuration's differs. A dipole is positive if the second atom's end is. The next configuration's energy is over the lowest's, and is given only where one that was run lies within 1 eV. It has to differ in its numbers of σ, π, δ or φ electrons, or of doubly filled orbitals.", "values": [{"distance_Å": 0.2, "screening": 0.26, "electrons": "22 σ, 20 π, 5 δ", "spin": 1, "S²": 1.33, "highest_filled_level_eV": -5.11, "dipole_D": 0.34, "next_configuration_eV": 0.53, "starts_tried": 18}, {"distance_Å": 0.25, "screening": 0.201, "electrons": "20 σ, 23 π, 4 δ", "spin": 1, "S²": 0.76, "highest_filled_level_eV": -3.36, "dipole_D": -0.59, "next_configuration_eV": 0.2, "starts_tried": 13}, {"distance_Å": 0.3, "screening": 0.154, "electrons": "20 σ, 23 π, 4 δ", "spin": 1, "S²": 0.77, "highest_filled_level_eV": -4.55, "dipole_D": -0.66, "next_configuration_eV": 0.76, "starts_tried": 11}, {"distance_Å": 0.35, "screening": 0.12, "electrons": "21 σ, 22 π, 4 δ", "spin": 3, "S²": 3.75, "highest_filled_level_eV": -4.43, "dipole_D": 0.11, "spin_in_other_methods": {"LDA": 1, "PBE0": 1, "ωB97M-V": 1, "Hartree–Fock": 1, "CCSD(T)": 1}, "next_configuration_eV": 0.02, "starts_tried": 10}, {"distance_Å": 0.4, "screening": 0.0961, "electrons": "21 σ, 22 π, 4 δ", "spin": 3, "S²": 3.75, "highest_filled_level_eV": -4.75, "dipole_D": 0.08, "next_configuration_eV": 0.76, "starts_tried": 14}, {"distance_Å": 0.45, "screening": 0.0786, "electrons": "21 σ, 22 π, 4 δ", "spin": 3, "S²": 3.75, "highest_filled_level_eV": -4.74, "dipole_D": 0.17, "starts_tried": 14}, {"distance_Å": 0.5, "screening": 0.0647, "electrons": "22 σ, 21 π, 4 δ", "spin": 3, "S²": 3.76, "highest_filled_level_eV": -3.75, "dipole_D": -0.66, "next_configuration_eV": 0.72, "starts_tried": 15}, {"distance_Å": 0.6, "screening": 0.0397, "electrons": "23 σ, 20 π, 4 δ", "spin": 1, "S²": 0.76, "highest_filled_level_eV": -4.12, "dipole_D": -0.39, "starts_tried": 9}, {"distance_Å": 0.7, "screening": 0.0244, "electrons": "23 σ, 20 π, 4 δ", "spin": 1, "S²": 0.76, "highest_filled_level_eV": -3.65, "dipole_D": -0.13, "starts_tried": 6}, {"distance_Å": 0.8, "screening": 0.0152, "electrons": "23 σ, 20 π, 4 δ", "spin": 1, "S²": 0.75, "highest_filled_level_eV": -3.22, "dipole_D": -0.32, "starts_tried": 6}, {"distance_Å": 0.9, "screening": 0.00964, "electrons": "23 σ, 20 π, 4 δ", "spin": 1, "S²": 0.75, "highest_filled_level_eV": -3.12, "dipole_D": -0.66, "starts_tried": 6}, {"distance_Å": 1.0, "screening": 0.00602, "electrons": "23 σ, 20 π, 4 δ", "spin": 1, "S²": 0.75, "highest_filled_level_eV": -3.11, "dipole_D": -0.8, "starts_tried": 6}, {"distance_Å": 1.1, "screening": 0.00356, "electrons": "23 σ, 20 π, 4 δ", "spin": 1, "S²": 0.75, "highest_filled_level_eV": -3.15, "dipole_D": -0.81, "starts_tried": 11}, {"distance_Å": 1.2, "screening": 0.0019, "electrons": "23 σ, 20 π, 4 δ", "spin": 1, "S²": 0.75, "highest_filled_level_eV": -3.23, "dipole_D": -0.75, "starts_tried": 23}, {"distance_Å": 1.3, "screening": 0.000863, "electrons": "23 σ, 20 π, 4 δ", "spin": 1, "S²": 0.75, "highest_filled_level_eV": -3.38, "dipole_D": -0.64, "starts_tried": 24}, {"distance_Å": 1.4, "screening": 0.00029, "electrons": "23 σ, 20 π, 4 δ", "spin": 1, "S²": 0.75, "highest_filled_level_eV": -3.46, "dipole_D": -0.57, "next_configuration_eV": 0.73, "starts_tried": 24}, {"distance_Å": 1.5, "screening": 4.46e-05, "electrons": "24 σ, 20 π, 3 δ", "spin": 1, "S²": 1.15, "highest_filled_level_eV": -3.77, "dipole_D": -0.78, "next_configuration_eV": 0.01, "starts_tried": 33}, {"distance_Å": 1.6, "screening": -0.000126, "electrons": "24 σ, 20 π, 3 δ", "spin": 1, "S²": 1.72, "highest_filled_level_eV": -4.13, "dipole_D": -0.09, "next_configuration_eV": 0.55, "starts_tried": 38}, {"distance_Å": 1.8, "screening": -0.000238, "electrons": "24 σ, 20 π, 3 δ", "spin": 1, "S²": 2.63, "highest_filled_level_eV": -4.25, "dipole_D": -0.17, "starts_tried": 31}]}, "convergence_with_the_basis": [{"distance_Å": 0.35, "r²SCAN_eV": {"double_zeta": 2774.9, "triple_zeta": 2732.6, "quadruple_zeta": 2731.4}, "triple_over_quadruple_in_%": 0.0}, {"distance_Å": 0.7, "r²SCAN_eV": {"double_zeta": 286.7, "triple_zeta": 277.3, "quadruple_zeta": 276.7}, "triple_over_quadruple_in_%": 0.2}, {"distance_Å": 1.1, "r²SCAN_eV": {"double_zeta": 26.42, "triple_zeta": 25.71, "quadruple_zeta": 25.62}, "triple_over_quadruple_in_%": 0.3}, {"distance_Å": 1.4, "r²SCAN_eV": {"double_zeta": 1.704, "triple_zeta": 1.649, "quadruple_zeta": 1.648}, "triple_over_quadruple_in_%": 0.0}], "against_VASP": {"about": "How close VASP's PAW files can come. These are other runs than those above: r²SCAN without spin and with Fermi smearing of 0.3 eV, for the pair and its atoms, so that both codes treat spin and occupations alike. The values are free energies. VASP had its PBE-made files, a cubic box of 11 Å and the stated cutoff. Its error is against PySCF with all electrons, and includes those of its frozen cores, its overlapping spheres, its cutoff and its box, and that of PySCF's basis. The box's reached 3.5% in tests with Cs, at 3 eV. VASP's error is given as a percentage only where the all-electron repulsion is over 3 eV. A null is a run that didn't converge or finish, as VASP's may not where its spheres overlap far.", "values": [{"distance_Å": 0.8, "all_electrons_eV": 144.4, "VASP_eV": {"V and Cr at 400 eV": 55.92, "V_pv and Cr_pv at 400 eV": 229.6, "V_sv_GW and Cr_sv_GW at 900 eV": 238.5}, "error_in_%": {"V and Cr at 400 eV": -61.3, "V_pv and Cr_pv at 400 eV": 59.0, "V_sv_GW and Cr_sv_GW at 900 eV": 65.2}}, {"distance_Å": 0.9, "all_electrons_eV": 78.12, "VASP_eV": {"V and Cr at 400 eV": 28.34, "V_pv and Cr_pv at 400 eV": 130.3, "V_sv_GW and Cr_sv_GW at 900 eV": 122.5}, "error_in_%": {"V and Cr at 400 eV": -63.7, "V_pv and Cr_pv at 400 eV": 66.8, "V_sv_GW and Cr_sv_GW at 900 eV": 56.9}}, {"distance_Å": 1.0, "all_electrons_eV": 40.81, "VASP_eV": {"V and Cr at 400 eV": 11.61, "V_pv and Cr_pv at 400 eV": 69.31, "V_sv_GW and Cr_sv_GW at 900 eV": 58.48}, "error_in_%": {"V and Cr at 400 eV": -71.5, "V_pv and Cr_pv at 400 eV": 69.8, "V_sv_GW and Cr_sv_GW at 900 eV": 43.3}}, {"distance_Å": 1.1, "all_electrons_eV": 18.65, "VASP_eV": {"V and Cr at 400 eV": 1.834, "V_pv and Cr_pv at 400 eV": 33.64, "V_sv_GW and Cr_sv_GW at 900 eV": 24.95}, "error_in_%": {"V and Cr at 400 eV": -90.2, "V_pv and Cr_pv at 400 eV": 80.3, "V_sv_GW and Cr_sv_GW at 900 eV": 33.8}}, {"distance_Å": 1.2, "all_electrons_eV": 5.529, "VASP_eV": {"V and Cr at 400 eV": -3.651, "V_pv and Cr_pv at 400 eV": 13.94, "V_sv_GW and Cr_sv_GW at 900 eV": 7.665}, "error_in_%": {"V and Cr at 400 eV": -166.0, "V_pv and Cr_pv at 400 eV": 152.1, "V_sv_GW and Cr_sv_GW at 900 eV": 38.6}}, {"distance_Å": 1.3, "all_electrons_eV": -1.806, "VASP_eV": {"V and Cr at 400 eV": -6.476, "V_pv and Cr_pv at 400 eV": 3.419, "V_sv_GW and Cr_sv_GW at 900 eV": -1.134}}, {"distance_Å": 1.4, "all_electrons_eV": -5.519, "VASP_eV": {"V and Cr at 400 eV": -7.713, "V_pv and Cr_pv at 400 eV": -2.092, "V_sv_GW and Cr_sv_GW at 900 eV": -5.317}}, {"distance_Å": 1.5, "all_electrons_eV": -7.117, "VASP_eV": {"V and Cr at 400 eV": -8.086, "V_pv and Cr_pv at 400 eV": -4.91, "V_sv_GW and Cr_sv_GW at 900 eV": -7.046}}, {"distance_Å": 1.6, "all_electrons_eV": -7.581, "VASP_eV": {"V and Cr at 400 eV": -8.017, "V_pv and Cr_pv at 400 eV": -6.249, "V_sv_GW and Cr_sv_GW at 900 eV": -7.542}}, {"distance_Å": 1.8, "all_electrons_eV": -7.032, "VASP_eV": {"V and Cr at 400 eV": -7.214, "V_pv and Cr_pv at 400 eV": -6.629, "V_sv_GW and Cr_sv_GW at 900 eV": -7.002}}, {"distance_Å": 2.0, "all_electrons_eV": -5.805, "VASP_eV": {"V and Cr at 400 eV": -5.949, "V_pv and Cr_pv at 400 eV": -5.652, "V_sv_GW and Cr_sv_GW at 900 eV": -5.775}}]}, "notes_on_the_results": {"doubts": ["At 1.3, 1.4, 1.5, 1.6 Å a coupled-cluster amplitude is over 0.25, so one determinant describes the pair poorly, and MP2 and CCSD(T) are less sure there.", "At 1, 1.1, 1.2, 1.3, 1.4, 1.5, 1.8 Å MP2 is over 1.5 eV and over 10% from CCSD(T), so its second order isn't enough there."]}, "run_times": ["a free atom's levels in PySCF, in r²SCAN and then Hartree–Fock, to choose its frozen core, 2 runs (1 atoms): 5 to 7 s each on 16 vCPUs (AMD EPYC).", "all-electron runs of a free atom in PySCF: a search of its configurations in r²SCAN, and then LDA, PBE0, ωB97M-V, Hartree–Fock, MP2 and CCSD(T), 2 runs (1 atoms): 36 to 179 s each on 16 vCPUs (AMD EPYC).", "all-electron runs of the pair at each distance in PySCF: a search of its configurations in r²SCAN, and then LDA, PBE0, ωB97M-V, Hartree–Fock, MP2 and CCSD(T) (2 atoms): 7,870 s on 32 vCPUs (Intel Xeon).", "a search of the pair's configurations, in all-electron Hartree–Fock in PySCF (2 atoms): 696 s on 16 vCPUs (AMD EPYC).", "all-electron runs of a free atom in PySCF, from each high-spin filling of its s and d orbitals: r²SCAN, LDA, PBE0, ωB97M-V, Hartree–Fock, MP2 and CCSD(T), 2 runs (1 atoms): 87 to 90 s each on 16 vCPUs (AMD EPYC, Intel Xeon).", "all-electron r²SCAN single points without spin in PySCF, of the pair and its atoms (2 atoms): 157 s on 16 vCPUs (AMD EPYC)."]}